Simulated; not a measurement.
{"formula": "Rb2Ba3Br8", "space_group": "C2/m", "property": "electric field gradients and quadrupole couplings", "method": {"name": "r²SCAN+rVV10", "program": "dft", "known_error": "In our tests on 74 crystals, 83 quadrupole couplings of various elements lay typically 10% from the measured ones, and within 25% four times in five, though small ones can be far off."}, "notes": ["The gradients are for atoms at rest. Vzz is the tensor's principal value of largest size. A coupling is the size of eQVzz/h, for the isotope's tabulated quadrupole moment Q (Stone, IAEA, INDC(NDS)-0833, 2021). A site's number counts its element's sites in the structure's order.", "The remaining notes are on the crystal's structure and ground state.", "The gap of a halide in r²SCAN+rVV10 is typically 25 to 35% too narrow, by our tests."], "caution": "Some of these results are doubtful; see the notes after them.", "values": {"sites": {"Rb": {"Vzz_1e21_V_per_m2": 1.02, "asymmetry": 0.84, "isotope": "87Rb", "quadrupole_coupling_size_MHz": 3.3, "highest_NQR_line_MHz": 1.84}, "Ba1": {"Vzz_1e21_V_per_m2": -4.71, "asymmetry": 0.85, "isotope": "137Ba", "quadrupole_coupling_size_MHz": 26.9, "highest_NQR_line_MHz": 15.0}, "Ba2": {"Vzz_1e21_V_per_m2": 3.45, "asymmetry": 0.38, "isotope": "137Ba", "quadrupole_coupling_size_MHz": 19.7, "highest_NQR_line_MHz": 10.1}, "Br1": {"Vzz_1e21_V_per_m2": -3.07, "asymmetry": 0.09, "Vzz_axis": "at 89° to its shortest bond (to Ba)", "isotope": "79Br", "quadrupole_coupling_size_MHz": 22.9, "highest_NQR_line_MHz": 11.5}, "Br2": {"Vzz_1e21_V_per_m2": -3.74, "asymmetry": 0.04, "Vzz_axis": "at 80° to its shortest bond (to Ba)", "isotope": "79Br", "quadrupole_coupling_size_MHz": 27.9, "highest_NQR_line_MHz": 14.0}, "Br3": {"Vzz_1e21_V_per_m2": -2.04, "asymmetry": 0.26, "Vzz_axis": "towards a neighbouring Rb", "isotope": "79Br", "quadrupole_coupling_size_MHz": 15.2, "highest_NQR_line_MHz": 7.7}}}, "structure": {"cell": {"a": 16.501, "b": 9.672, "c": 8.102, "beta": 111.22}, "sites": [["Rb", "4i", 0.2743, 0, 0.8493], ["Ba", "2a", 0, 0, 0], ["Ba", "4h", 0, 0.2608, 0.5], ["Br", "4i", 0.1081, 0, 0.4227], ["Br", "4i", 0.3841, 0, 0.5642], ["Br", "8j", 0.1188, 0.2226, 0.9067]], "relaxed_in": "r²SCAN+rVV10", "starting_structure": "a calculated one from the Alexandria database"}, "ground_state": {"method": "r²SCAN+rVV10", "program": "dft", "energy_above_hull_meV_per_atom": 114, "magnetic_order": "none"}, "notes_on_the_results": {"notes": ["By Löwdin's projections, Br1's p orbital along the axis of Vzz holds 1.85 electrons, and the two across it 1.83 each on average; Br2's p orbital along the axis of Vzz holds 1.89 electrons, and the two across it 1.83 each on average; Br3's p orbital along the axis of Vzz holds 1.89 electrons, and the two across it 1.84 each on average. These counts move charge from anions to cations, so they compare only between sites with like neighbours, and to about 0.03 electron. In our tests an imbalance of under 0.2 electron followed the gradient poorly.", "Where the asymmetry is near 1, Vzz's sign and axis say little."]}, "run_times": {"this_property": ["r²SCAN+rVV10 single point with electric field gradients (13 atoms, 72 k-points): 13 s on 16 vCPUs (Intel Xeon).", "r²SCAN+rVV10 single point (13 atoms, 72 k-points): 28 s on 16 vCPUs (Intel Xeon).", "Together these used 11 vCPU-minutes."]}}